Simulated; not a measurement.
{"formula": "VN", "space_group": "Fm-3m", "property": "dilute substitutional solute", "of": {"solute": "Ag"}, "method": {"name": "r²SCAN supercell, relaxed in a fixed cell and corrected for its strain", "program": "dft", "known_error": "In pure non-magnetic metals, plain r²SCAN missed 22 measured heats of solution by 0.13 eV on average and up to 0.5, 32 changes of volume by 0.6 Å³ and up to 3.8, with transition metals' the worst, and 18 bindings with a vacancy by 0.07 eV and up to 0.2, and all three heats at saturation were 0.3 to 0.7 eV too high; no compound was checked; no magnet was checked in this functional."}, "notes": ["One atom of Ag took the place of one of V in an antiferromagnetic supercell of 88 atoms that repeats every 9.7 Å, and the atoms were relaxed in the fixed cell.", "No site between the atoms was calculated. Each relaxation kept its starting symmetry, so a lower form with less would have been missed. Zero-point motion and the entropy of vibrations are left out.", "The remaining notes are on the crystal's structure and ground state.", "A real form can lie above another if it is made at high pressure or temperature. DFT can also misrank two forms, as r²SCAN puts rutile above anatase, and hcp Co above bcc.", "r²SCAN can give a metal moments that are too large, or that the real one lacks, and can choose the wrong order."], "caution": "Some of these results are doubtful; see the notes after them.", "values": {"heat_of_solution_from_its_element_eV": null, "heat_of_solution_at_saturation_eV": null, "change_of_volume_Å3_per_solute_atom": null}, "structure": {"cell": {"a": 4.148}, "sites": [["V", "4a", 0, 0, 0], ["N", "4b", 0.5, 0.5, 0.5]], "relaxed_in": "r²SCAN", "starting_structure": "a measured one from the Crystallography Open Database"}, "ground_state": {"method": "r²SCAN", "program": "dft", "energy_above_hull_meV_per_atom": 132, "magnetic_order": "antiferromagnetic"}, "notes_on_the_results": {"notes": ["With the Ag on N, which might be the cheapest site, the cell gave no energy. The calculation didn't finish. So the numbers below are only as calculated, and none counts as a value.", "Its heat of solution on V is 4.45 eV, counted from fcc Ag (space group Fm-3m). That is for the growth of the host that favours the solute most, with a chemical potential, counted from the element at 0 K, of −1.42 eV for V, in equilibrium with N₂ gas at 1000 K and 1 bar. None of the compounds of Ag that were calculated would form first in that growth, so the heat at saturation is the same. The higher that is, the less dissolves.", "Relaxing moves the nearest atoms: 6 N by 0.19 Å outwards on average. By the cell's stress and the host's bulk modulus, each atom of Ag would swell the crystal by 6.6 Å³, or 74% of a mean atom's volume. For the fixed cell's strain, 0.03 eV has been taken off its energy there. For so large a misfit, larger cells changed the heats by up to 0.2 eV in our tests. The Ag has next to no moment.", "The remaining notes are on the crystal's structure and ground state.", "The crystal lies 132 meV per atom above another structure of this formula, one from the Materials Project in space group P-6m2.", "In its magnetic order, a distortion strains the crystal by up to 2.0%, which is averaged out in the structure that is given."]}, "run_times": {"this_property": ["Choice of a supercell: 2 s on 16 vCPUs (AMD EPYC).", "r²SCAN single point, 6 runs (spin-polarised): from 24 s (4 atoms, 4,620 k-points) to 8.6 min (88 atoms, 210 k-points) on 16 vCPUs (AMD EPYC), summing to 13 min.", "r²SCAN relaxation in a fixed cell, 2 runs (88 atoms, 3×3×3 k-mesh, spin-polarised): 1.9 min (5 steps) and 3.0 min (8 steps) on 16 vCPUs (AMD EPYC).", "r²SCAN relaxation in a fixed cell, with its SCF unconverged, 2 runs (88 atoms, 3×3×3 k-mesh, spin-polarised, 5 steps): 33 to 54 min each on 16 vCPUs (AMD EPYC).", "r²SCAN relaxation in a fixed cell, out of memory (88 atoms, 3×3×3 k-mesh, spin-polarised): 5 s on 32 vCPUs (AMD EPYC).", "Together these used 28 vCPU-hours.", "Its runs, timed or not, include those on the perfect crystal, but not any shared ones behind its elements' energies and its competing phases."]}}